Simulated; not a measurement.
{"material": "amorphous SiO₂/largely crystalline HfO₂ with an oxide layer of 75% Dy and 25% Rb", "family": "dipole layers between amorphous silica and largely crystalline hafnia", "design": {"dopant": "Rb", "codopant": "Dy", "share": 75}, "added_cations_1e14_per_cm2": {"Dy": 5.44, "Rb": 1.81}, "method": "Learned potentials made this structure. NEP89 quenched the two films, and PET-MAD relaxed them, and then, with every mass set to 25 u, melted the middle of the stack at 5000 K, held it at 3200 K for 4.5 ps, cooled it to 1400 K in 9 ps and then to 100 K, and relaxed it. r²SCAN in our DFT code at 500 eV (PAW, Γ point, dipole correction) then relaxed it for up to 12 steps, towards 0.12 eV/Å. Atoms tagged 0 stayed where the potentials put them, and those tagged 2 moved as one body. The undoped stacks' and crystalline oxides' values were calculated beforehand in our DFT code, with the same PAW files. A threshold shift is the vacuum step of a blank, which is the same stack with a layer of HfO₂, less this stack's. The learned potential is poor for open 4f shells, so it melted Y in place of Dy, and only the DFT relaxation tells the two apart. There Dy is trivalent, with its 4f electrons held in the core, so their levels are left out of the gap.", "check_against_measurements": "This method missed its check: for six elements, differences between mean shifts were 0.32 V off, where 0.25 was allowed and predicting no change gives 0.44. That supports a large change's direction, and not its size. The other quantities are unchecked. Measured with Dy alone, in other stacks: about −0.25 V from a 1 nm cap, of which an unknown share reached the interface (Van Elshocht et al., Journal of Vacuum Science and Technology B 27, 209, 2009). No measured shift was compared for Rb.", "limits": "There is no silicon channel, gate metal or fixed charge, and the layer was put at the interface by hand. The potentials have no explicit long-range electrostatics. PET-MAD's energies favour large dipoles more than r²SCAN's do, so it probably exaggerates differences between layers. The slab's free faces can set its gap. The melt's height is fixed by an assumed volume for each oxide, which the added thickness mostly repeats.", "note": "This is one small glass. Its step scatters from glass to glass by 0.6 to 1.2 V, depending on the layer, so only the mean of many is a prediction. A state's shares are as our DFT code divides it among the atoms, and another division would give other shares.", "caution": "Some of these results are doubtful; see the notes after them.", "zero_of_the_shifts": "The blank only adds HfO₂ to HfO₂, which should shift nothing, yet its vacuum step lies 0.26 ± 0.05 V from that of the stack with no layer, for an unknown cause. So the zero of these shifts is unsure by about that much, and those from the blank were mostly more negative than the measured ones.", "threshold_shift_of_all_cells_V": {"mean": -0.789, "standard_error": 0.092, "cells": 127, "mean_from_the_stack_with_no_layer": -0.521}, "r2SCAN": {"vacuum_step_hafnia_less_silica_eV": -0.364, "slab_gap_eV": 3.93, "highest_filled_state_shares": {"O": 0.94, "Si": 0.0, "Hf": 0.05, "Dy": 0.01, "Rb": 0.0}, "lowest_empty_state_shares": {"O": 0.43, "Si": 0.02, "Hf": 0.54, "Dy": 0.0, "Rb": 0.0}, "threshold_shift_V": -1.156, "largest_force_left_eV_per_angstrom": 0.095, "dopants": {"Dy": {"effective_coordination_number": 5.29, "oxygen_bond_angstrom": 2.272, "share_of_its_oxygens_on_Si": 0.21, "share_of_its_oxygens_on_Hf": 0.75}, "Rb": {"effective_coordination_number": 7.03, "oxygen_bond_angstrom": 2.888, "share_of_its_oxygens_on_Si": 0.64, "share_of_its_oxygens_on_Hf": 0.29}}, "Si_O_Si_bridges": 45, "oxygens_on_one_Si": 6, "O_O_bonds": 0}, "structure_from_the_learned_potentials": {"cell_angstrom": [10.5, 10.5, 29.0], "elements": "O Si O Si O O O Si O O Si Si O O Si Si O Si O Si O O O O O O Si O O Si Si O Si O O O O O O O O O Si O Si Si Si Si O O O O O O O O Si Si O O O O Si Si O O Si O O O O Si O O Hf O Hf O O O O O O O Hf Hf O Hf O O O O O O O O O O O Hf O Hf O O O Hf Hf O Hf O Hf O O O O Hf O O O O O Hf Hf Hf O Hf O Hf O O O O O Hf Hf O Hf Hf Hf O Hf O Hf O O O Dy O O O Dy Rb Dy O O O Rb Dy O O Dy Dy", "tags": "100110101110011100010110001110011100100000011001011110001000101100111110121121111111111222122111222222212111222122212121222111112221211222211122111111111111111111", "positions_angstrom": [[6.33, 1.591, 12.273], [8.084, 5.656, 6.435], [2.458, 1.23, 7.631], [1.003, 1.103, 11.919], [4.1, 6.177, 9.782], [4.621, 7.228, 5.34], [2.45, 3.18, 9.667], [8.967, 0.831, 7.019], [3.835, 7.607, 11.915], [6.077, 8.409, 10.526], [2.789, 3.439, 11.222], [7.81, 8.662, 6.636], [7.625, 8.585, 8.27], [8.306, 6.204, 10.637], [3.104, 6.449, 11.037], [6.756, 9.377, 9.412], [8.011, 5.58, 8.063], [2.859, 3.557, 5.602], [8.404, 7.239, 6.108], [5.603, 6.971, 14.55], [5.014, 1.647, 7.078], [6.153, 7.358, 12.997], [9.075, 4.602, 12.694], [6.356, 9.006, 6.004], [0.539, 3.223, 7.799], [4.599, 8.04, 7.803], [5.872, 2.658, 11.114], [9.299, 4.186, 9.959], [4.33, 3.013, 11.489], [5.016, 5.669, 5.754], [3.93, 6.607, 8.23], [7.607, 0.054, 10.218], [1.225, 7.392, 9.031], [2.695, 5.016, 11.701], [9.648, 1.973, 6.07], [4.716, 5.544, 7.332], [9.792, 1.18, 11.986], [10.43, 6.488, 8.787], [6.643, 5.344, 5.67], [5.637, 10.237, 8.593], [2.336, 6.854, 7.987], [2.965, 3.714, 7.213], [6.07, 1.26, 8.225], [6.905, 3.904, 11.307], [5.329, 8.265, 11.96], [10.417, 3.417, 6.281], [4.815, 8.59, 6.274], [8.744, 0.031, 11.42], [9.85, 0.458, 8.314], [1.178, 0.699, 10.317], [7.861, 10.053, 12.701], [1.638, 2.64, 12.072], [1.72, 7.121, 10.552], [3.967, 4.629, 5.007], [7.546, 1.38, 7.577], [0.984, 8.976, 8.879], [6.41, 0.222, 13.185], [3.644, 0.997, 6.489], [3.87, 9.921, 6.059], [9.304, 4.615, 6.05], [1.748, 0.17, 12.981], [1.226, 3.705, 5.298], [9.089, 5.682, 9.263], [8.375, 4.633, 11.276], [8.76, 9.914, 6.231], [3.258, 1.998, 5.242], [0.191, 10.208, 9.487], [5.147, 9.766, 12.628], [5.926, 2.179, 9.566], [4.284, 6.047, 14.428], [9.769, 9.495, 10.678], [2.073, 2.758, 8.166], [10.243, 6.524, 17.919], [3.239, 9.088, 22.171], [6.583, 4.236, 19.696], [0.603, 1.88, 17.829], [1.487, 7.974, 22.457], [1.761, 5.252, 19.608], [3.022, 9.261, 18.595], [1.171, 7.805, 20.3], [4.95, 7.882, 20.354], [8.775, 7.976, 20.367], [3.353, 0.71, 16.212], [1.206, 0.23, 19.913], [1.799, 0.125, 17.611], [3.283, 3.671, 19.724], [7.929, 5.772, 19.54], [10.238, 0.06, 23.56], [8.486, 4.158, 23.986], [4.985, 4.158, 23.993], [8.745, 8.313, 16.068], [8.489, 1.352, 23.935], [1.49, 9.412, 23.983], [5.114, 2.789, 20.322], [6.703, 4.023, 17.816], [1.544, 2.779, 20.433], [10.237, 9.088, 22.17], [8.486, 9.41, 23.985], [4.987, 6.601, 23.936], [3.239, 5.308, 23.562], [10.234, 1.311, 21.975], [3.239, 0.057, 23.562], [1.484, 6.602, 23.928], [10.013, 4.071, 19.14], [1.483, 1.354, 23.932], [6.796, 7.651, 19.618], [10.276, 5.949, 19.855], [1.574, 9.347, 15.897], [6.738, 0.058, 23.562], [3.24, 3.838, 22.171], [8.486, 2.722, 22.46], [0.153, 9.358, 17.923], [6.733, 3.839, 22.172], [3.239, 1.311, 21.98], [4.988, 9.409, 23.989], [10.271, 2.088, 19.667], [6.732, 6.562, 21.98], [1.892, 4.117, 15.302], [6.735, 9.09, 22.17], [5.256, 0.03, 20.398], [10.237, 6.56, 21.975], [8.486, 7.973, 22.459], [6.736, 5.307, 23.564], [3.564, 4.915, 15.885], [6.204, 1.177, 17.818], [3.386, 10.452, 20.178], [6.373, 0.371, 14.753], [4.543, 2.047, 17.12], [1.49, 4.16, 23.985], [3.238, 6.561, 21.978], [4.991, 1.352, 23.938], [4.803, 3.324, 15.679], [8.489, 6.599, 23.93], [6.906, 0.821, 19.683], [0.131, 7.903, 16.367], [10.238, 3.836, 22.17], [4.987, 7.971, 22.461], [1.489, 2.722, 22.458], [10.238, 5.308, 23.559], [7.125, 9.462, 18.827], [10.25, 9.334, 19.827], [8.088, 2.696, 20.251], [4.986, 2.721, 22.462], [6.736, 1.313, 21.978], [3.248, 3.64, 17.723], [3.32, 1.422, 18.811], [0.874, 4.275, 17.372], [0.481, 6.857, 14.727], [4.679, 5.2, 19.638], [9.0, 0.425, 19.725], [0.21, 4.845, 14.176], [7.25, 3.248, 14.595], [3.162, 9.801, 14.546], [5.133, 8.398, 15.233], [6.835, 6.173, 15.198], [2.682, 6.206, 17.157], [8.909, 7.567, 13.082], [7.944, 5.692, 17.038], [9.631, 4.512, 15.979], [6.479, 7.266, 17.733], [6.812, 9.229, 16.611], [3.174, 6.974, 19.211]]}, "structure_after_r2SCAN": {"cell_angstrom": [10.5, 10.5, 29.0], "elements": "O Si O Si O O O Si O O Si Si O O Si Si O Si O Si O O O O O O Si O O Si Si O Si O O O O O O O O O Si O Si Si Si Si O O O O O O O O Si Si O O O O Si Si O O Si O O O O Si O O Hf O Hf O O O O O O O Hf Hf O Hf O O O O O O O O O O O Hf O Hf O O O Hf Hf O Hf O Hf O O O O Hf O O O O O Hf Hf Hf O Hf O Hf O O O O O Hf Hf O Hf Hf Hf O Hf O Hf O O O Dy O O O Dy Rb Dy O O O Rb Dy O O Dy Dy", "tags": "100110101110011100010110001110011100100000011001011110001000101100111110121121111111111222122111222222212111222122212121222111112221211222211122111111111111111111", "positions_angstrom": [[6.319, 1.536, 12.22], [8.084, 5.656, 6.435], [2.458, 1.23, 7.631], [1.01, 1.099, 11.86], [4.088, 6.169, 9.78], [4.621, 7.228, 5.34], [2.464, 3.19, 9.656], [8.967, 0.831, 7.019], [3.846, 7.601, 11.91], [6.06, 8.351, 10.418], [2.79, 3.432, 11.215], [7.81, 8.662, 6.636], [7.625, 8.585, 8.27], [8.323, 6.14, 10.621], [3.098, 6.442, 11.043], [6.759, 9.378, 9.395], [8.011, 5.58, 8.063], [2.859, 3.557, 5.602], [8.404, 7.239, 6.108], [5.776, 6.759, 14.319], [5.014, 1.647, 7.078], [6.278, 7.222, 12.77], [9.152, 4.449, 12.587], [6.356, 9.006, 6.004], [0.539, 3.223, 7.799], [4.599, 8.04, 7.803], [5.86, 2.638, 11.106], [9.296, 4.132, 9.875], [4.321, 3.002, 11.488], [5.016, 5.669, 5.754], [3.93, 6.607, 8.23], [7.614, 0.037, 10.207], [1.224, 7.394, 9.034], [2.662, 5.007, 11.688], [9.648, 1.973, 6.07], [4.716, 5.544, 7.332], [9.804, 1.172, 11.954], [10.43, 6.488, 8.787], [6.643, 5.344, 5.67], [5.637, 10.237, 8.593], [2.336, 6.854, 7.987], [2.965, 3.714, 7.213], [6.07, 1.26, 8.225], [6.903, 3.869, 11.262], [5.382, 8.181, 11.87], [10.417, 3.417, 6.281], [4.815, 8.59, 6.274], [8.758, 0.019, 11.402], [9.85, 0.458, 8.314], [1.175, 0.741, 10.249], [7.884, 10.023, 12.674], [1.613, 2.649, 12.04], [1.718, 7.121, 10.554], [3.967, 4.629, 5.007], [7.546, 1.38, 7.577], [0.984, 8.976, 8.879], [6.414, 0.166, 13.117], [3.644, 0.997, 6.489], [3.87, 9.921, 6.059], [9.304, 4.615, 6.05], [1.794, 0.122, 12.833], [1.226, 3.705, 5.298], [9.1, 5.652, 9.249], [8.386, 4.553, 11.219], [8.76, 9.914, 6.231], [3.258, 1.998, 5.242], [0.196, 10.213, 9.472], [5.2, 9.684, 12.526], [5.897, 2.175, 9.552], [4.477, 5.827, 14.119], [9.79, 9.493, 10.664], [2.073, 2.758, 8.166], [10.416, 6.334, 17.548], [3.433, 8.84, 21.78], [6.776, 3.996, 19.319], [0.796, 1.667, 17.456], [1.68, 7.726, 22.066], [1.967, 5.006, 19.207], [3.198, 9.005, 18.22], [1.354, 7.555, 19.904], [5.128, 7.652, 19.971], [8.998, 7.708, 19.98], [3.48, 0.483, 15.835], [1.414, -0.01, 19.537], [1.97, -0.09, 17.273], [3.482, 3.438, 19.339], [8.128, 5.528, 19.17], [10.431, -0.187, 23.168], [8.68, 3.911, 23.594], [5.179, 3.91, 23.602], [8.878, 8.206, 15.716], [8.682, 1.105, 23.543], [1.683, 9.165, 23.592], [5.326, 2.528, 19.927], [6.936, 3.792, 17.435], [1.744, 2.538, 20.039], [10.43, 8.841, 21.779], [8.68, 9.163, 23.594], [5.18, 6.354, 23.545], [3.432, 5.06, 23.17], [10.428, 1.064, 21.584], [3.433, -0.19, 23.171], [1.678, 6.355, 23.537], [10.21, 3.87, 18.757], [1.677, 1.106, 23.541], [6.982, 7.411, 19.283], [10.455, 5.761, 19.486], [1.7, 9.142, 15.565], [6.931, -0.189, 23.171], [3.433, 3.591, 21.78], [8.679, 2.475, 22.068], [0.307, 9.163, 17.576], [6.927, 3.592, 21.781], [3.432, 1.064, 21.588], [5.181, 9.162, 23.598], [10.461, 1.899, 19.274], [6.925, 6.314, 21.589], [2.103, 3.892, 14.944], [6.928, 8.842, 21.778], [5.448, -0.222, 20.056], [10.43, 6.313, 21.584], [8.679, 7.726, 22.068], [6.929, 5.06, 23.172], [3.788, 4.624, 15.538], [6.402, 0.89, 17.459], [3.586, 10.2, 19.8], [6.337, 0.287, 14.681], [4.75, 1.754, 16.707], [1.684, 3.913, 23.594], [3.432, 6.314, 21.587], [5.184, 1.105, 23.547], [5.027, 3.042, 15.277], [8.682, 6.352, 23.538], [7.086, 0.599, 19.352], [0.243, 7.741, 16.03], [10.432, 3.589, 21.779], [5.181, 7.724, 22.069], [1.682, 2.475, 22.067], [10.432, 5.061, 23.167], [7.329, 9.228, 18.552], [10.428, 9.138, 19.479], [8.269, 2.481, 19.862], [5.18, 2.474, 22.071], [6.929, 1.066, 21.587], [3.503, 3.374, 17.339], [3.528, 1.15, 18.413], [1.121, 4.116, 17.035], [0.657, 6.733, 14.371], [4.886, 4.952, 19.268], [9.194, 0.223, 19.359], [0.436, 4.713, 13.859], [7.637, 2.928, 14.576], [3.256, 9.586, 14.233], [5.303, 8.175, 15.004], [7.023, 5.957, 14.919], [2.907, 5.908, 16.809], [9.012, 7.504, 12.911], [8.168, 5.479, 16.732], [9.88, 4.363, 15.659], [6.675, 7.051, 17.406], [6.943, 9.071, 16.365], [3.363, 6.738, 18.84]]}, "notes_on_the_results": {"known_limit": "Where our DFT code holds a lanthanide's 4f shell in the core, it uses pslibrary's PAW files with an added f projector. That projector was set by agreement with VASP, so a repeat in VASP isn't wholly independent. "}, "run_times": ["melt and quench of 2 cells with the learned potential PET-MAD, 64 runs (162 atoms): 2,013 to 7,165 s each on 4 vCPUs (AMD EPYC, Intel Xeon).", "r²SCAN relaxation in our DFT code, 127 runs (162 atoms): 134 to 1,082 s each on 16 vCPUs (AMD EPYC, Intel Xeon).", "HSE06 single point in our DFT code, 4 runs (162 atoms): 441 to 840 s each on 16 vCPUs (AMD EPYC, Intel Xeon)."]}